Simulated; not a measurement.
{"formula": "CdAu2F12", "space_group": "C2/c", "property": "effective masses", "method": {"name": "r²SCAN without spin–orbit coupling or phonons, as the bare bands' conductivity masses, averaged over each edge's carriers at 300 K", "program": "The DFT code and BoltzTraP2 26.3.1"}, "notes": ["A carrier's mass is the harmonic mean over directions.", "The distance to the next band is the least at one k-point, among the states within 0.1 eV of the edge.", "Spin–orbit coupling on its heavy atoms can change the masses markedly.", "Coordinates of k are in the reciprocal axes of the conventional cell.", "The remaining notes are on the crystal's structure and ground state.", "In our tests on compounds of Rh, Ir, Pd, Pt or Au with oxygen or a halogen, the gap in r²SCAN was typically 30 to 50% narrower than HSE06's, which may itself be too wide."], "caution": "Some of these results are doubtful; see the notes after them.", "structure": {"cell": {"a": 11.291, "b": 8.792, "c": 10.025, "beta": 118.31}, "sites": [["Cd", "4e", 0, 0.1835, 0.25], ["Au", "8f", 0.2509, 0.4988, 0.8679], ["F", "8f", 0.1359, 0.3497, 0.2232], ["F", "8f", 0.1335, 0.0088, 0.2265], ["F", "8f", 0.1354, 0.146, 0.9907], ["F", "8f", 0.1376, 0.4873, 0.4578], ["F", "8f", 0.1372, 0.1601, 0.4984], ["F", "8f", 0.1417, 0.3449, 0.7372]], "relaxed_in": "r²SCAN", "starting_structure": "a measured one from the Crystallography Open Database"}, "values": {"electron_mass_mₑ": 7.5, "electron_masses_by_direction_mₑ": {"at 8° from a": 4.2, "at 8° from the normal to the ab plane": 8.8, "along b": 20}, "electron_density_of_states_mass_mₑ": 10, "effective_density_of_conduction_states_at_300_K_per_cm3": 8e+20, "conduction_bottom_at": "zone-boundary point k = (0.5, 0.5, 0)", "distance_to_the_next_conduction_band_eV": 0.0, "hole_mass_mₑ": 12, "hole_masses_by_direction_mₑ": {"at 3° from the normal to the bc plane": 6.5, "at 3° from c": 18, "along b": 20}, "hole_density_of_states_mass_mₑ": 16, "effective_density_of_valence_states_at_300_K_per_cm3": 1.6e+21, "valence_top_at": "Γ", "distance_to_the_next_valence_band_eV": 0.0}, "ground_state": {"method": "r²SCAN", "program": "dft", "energy_above_hull_meV_per_atom": 0, "magnetic_order": "none"}, "notes_on_the_results": {"notes": ["The valence band comes within 0.02 eV of its top at the zone-boundary point k = (0.5, 0.5, 0) too.", "The remaining notes are on the crystal's structure and ground state.", "Started from a learned potential's guess instead, DFT relaxes the crystal into another form, with space group C2/c and 14.19 Å³ per atom, which is 4 meV per atom lower."], "on_the_method": {"known_error": "We have no test on bands as narrow as its electrons' and holes', whose masses depend strongly on the functional, and whose real carriers often hop as small polarons."}}, "run_times": {"this_property": ["r²SCAN single point with band energies, 5 runs (30 atoms, 36 k-points): from 15 s (bands at 42 k-points) to 60 s (bands at 242 k-points) on 16 vCPUs (AMD EPYC), summing to 3.6 min.", "BoltzTraP2, band interpolation and Boltzmann transport (30 atoms, 20 bands, 524 irreducible k-points): 7 s on 4 vCPUs (AMD EPYC).", "Together these used 58 vCPU-minutes."]}}